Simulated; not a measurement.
{"formula": "RbBa2Os3O12", "space_group": "R-3m", "property": "relaxed structure and formation energy", "method": {"name": "r²SCAN", "program": "dft", "known_error": "On oxides and halides in our tests, it missed measured formation enthalpies by 0.07 eV per atom and volumes by 1% on average. Its competing phases and elements may have used any of our builds. Put on one zero, their energies agreed within 0.13 meV per atom in nine of ten, but about one magnetic run in fifty ended in another state."}, "notes": ["A learned potential took the relaxation's first steps, and DFT finished it. No distortion of lower symmetry was looked for, except any that an order of spins or orbitals brings, so the crystal may be unstable against one.", "The values with spin–orbit coupling rest on a further run, with no atom moved and the spins started along c. All the others leave it out.", "The hull is built from a list of measured and predicted phases of these elements, in the same method. Most of those were relaxed by a learned potential and then loosely by DFT, which in a few left the potential's cell as it was.", "In our tests the cohesive energies of 22 transition metals missed by 0.4 eV per atom on average, and a compound carries its elements' errors in proportion.", "A label such as O1 counts that element's sites, in the structure's order.", "The formation energy is relative to bcc Rb, bcc Ba, hcp Os and O₂ molecules.", "Our list of phases has no other structure of this formula, so none was compared.", "Without a U, r²SCAN can turn an insulating oxide or halide with moments into a metal.", "r²SCAN can give a metal moments that are too large, or that the real one lacks, and can choose the wrong order."], "caution": "Some of these results are doubtful; see the notes after them.", "values": {"formation_energy_eV_per_atom": -1.713, "energy_above_hull_meV_per_atom": 28, "cohesive_energy_eV_per_atom": 5.23, "band_gap_eV": 0.0, "states_at_fermi_level_per_eV_per_atom": 0.1, "unenhanced_sommerfeld_coefficient_mJ_per_K2_per_mol_of_atoms": 0.24, "density_g_per_cm3": 7.2, "volume_Å3_per_atom": 14.38, "magnetic_order": "ferromagnetic", "kind_of_order_is_decided_in_this_method": false, "net_moment_μB_per_formula_unit": 1.0, "formation_energy_with_spin_orbit_eV_per_atom": -1.72, "band_gap_with_spin_orbit_eV": 0.0, "states_at_fermi_level_with_spin_orbit_per_eV_per_atom": 0.12, "dimensions_of_bonding": 3, "is_polar": false, "nearest_neighbours_Å": {"Os–O": 1.78, "Ba–O": 2.68, "Rb–O": 2.83}, "neighbours": {"Rb": "12 O (6 at 2.83 and 6 at 2.98 Å)", "Ba": "9 O (3 at 2.68, 3 at 2.86 and 3 at 3.31 Å) [6 more O at 3.67 Å]", "Os": "6 O (2 at 1.78 and 4 at 1.97 Å) [OsO₆ octahedron, uneven bonds, angles 83 to 97°]", "O1": "1 Os at 1.78 Å, 1 Ba at 2.68 Å and 1 Rb at 2.83 Å", "O2": "2 Os at 1.97 Å (134° apart), 2 Ba at 2.86 and 3.31 Å and 1 Rb at 2.98 Å"}, "shortest_distances_of_other_pairs_Å": {"Rb–Os": 3.53, "Ba–Ba": 3.61, "Os–Os": 3.63}, "lowest_mixture_of_other_formulas": [{"formula": "BaOs2O6", "space_group": "P-1", "share_of_atoms": 0.333, "formation_energy_eV_per_atom": -1.703, "structure_is_by_analogy": true}, {"formula": "Ba2OsO6", "space_group": "P-3m1", "share_of_atoms": 0.333, "formation_energy_eV_per_atom": -2.123, "structure_is_from": "our own calculations"}, {"formula": "RbOsO4", "space_group": "I4_1/a", "share_of_atoms": 0.333, "formation_energy_eV_per_atom": -1.397, "structure_is_by_analogy": true}], "energy_above_that_mixture_meV_per_atom": 28}, "structure": {"cell": {"a": 7.26, "c": 17.006}, "sites": [["Rb", "3a", 0, 0, 0], ["Ba", "6c", 0, 0, 0.3938], ["Os", "9d", 0.5, 0, 0.5], ["O", "18h", 0.1271, 0.8729, 0.733], ["O", "18h", 0.1361, 0.8639, 0.1437]], "relaxed_in": "r²SCAN", "before_relaxation": {"source": "a calculated one from the Alexandria database", "space_group": "R-3m", "cell": {"a": 7.349, "c": 17.267}, "sites": [["Rb", "3a", 0, 0, 0], ["Ba", "6c", 0, 0, 0.3928], ["Os", "9d", 0.5, 0, 0.5], ["O", "18h", 0.1263, 0.8737, 0.7332], ["O", "18h", 0.1359, 0.8641, 0.1432]]}}, "notes_on_the_results": {"notes": ["The states at the Fermi level are averaged over about 0.1 eV. Its bands overlap so little that this average may be what gives it most of them, so they and the Sommerfeld coefficient are only rough.", "Through its 9 O, Ba shares a face with 1 Ba, edges with 6 Os, and corners with 3 Os. Through its 6 O, Os shares edges with 4 Ba, and corners with 2 Ba and 4 Os (Os–O–Os 134°). That count leaves out Rb.", "The magnetic order is undecided, since a rougher run with opposed spins, which are slight within the atomic spheres, ended near or below parallel spins and wasn't followed up.", "It has no gap, as the valence and conduction bands overlap, by at least 0.15 eV.", "With spin–orbit coupling it has no gap, as the valence and conduction bands, of both spins together, overlap by at least 0.06 eV. Without it there is none, as they overlap by at least 0.15 eV. The two overlaps come from different k-points, so a change in them needn't all be the coupling's."]}, "run_times": {"relaxation_and_ground_state": ["The learned potential PET-MAD, first guess at the structure, which DFT may not use (18 atoms): 16 s on 4 vCPUs (AMD EPYC).", "r²SCAN single point, 4 runs (18 atoms): from 16 s (5×5×5 k-mesh, light settings) to 36 s (128 k-points, spin-polarised, light settings) on 4 vCPUs (Intel Xeon), summing to 1.9 min.", "r²SCAN single point, 7 runs: from 8 s (18 atoms, 7×7×7 k-mesh) to 62 s (36 atoms, 64 k-points, spin-polarised, light settings) on 16 vCPUs (Intel Xeon), summing to 3.2 min.", "r²SCAN relaxation, 2 runs (18 atoms, 175 k-points): 16 s (6 steps) and 26 s (spin-polarised, 7 steps) on 16 vCPUs (Intel Xeon).", "r²SCAN single point with band energies, 5 runs (18 atoms, 7×7×7 k-mesh, spin-polarised): from 20 s (bands at 8 k-points) to 56 s (bands at 365 k-points) on 16 vCPUs (Intel Xeon), summing to 2.8 min.", "r²SCAN single point with density of states (18 atoms, 4×4×4 k-mesh, 8×8×8 k-mesh for the density of states, spin-polarised): 27 s on 16 vCPUs (Intel Xeon).", "r²SCAN+SOC single point with density of states (18 atoms, 4×4×4 k-mesh, 8×8×8 k-mesh for the density of states): 3.1 min on 16 vCPUs (Intel Xeon).", "r²SCAN+SOC single point with band energies (18 atoms, 4×4×4 k-mesh, bands at 16 k-points): 25 s on 16 vCPUs (Intel Xeon).", "Together these used 3.0 vCPU-hours."]}}